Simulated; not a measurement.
{"formula": "HoHg", "space_group": "Pm-3m", "property": "plasma frequency and Fermi velocity", "method": {"name": "r²SCAN", "program": "Our DFT code and BoltzTraP2 26.3.1", "known_error": "In our tests on 28 metals, its plasma frequencies missed the measured ones by 13% in the median and were mostly too high, most of all in the magnets Fe and FeSn, at 1.7 and 2.6 times the measured."}, "notes": ["BoltzTraP2 interpolated the bands from 168 irreducible k-points. The sums over the Fermi surface are at 300 K, without spin–orbit coupling. The plasma frequency is Drude's, unscreened. All electrons are taken to have one mean free path λ, which isn't calculated. Correlations that make electrons heavier are left out.", "The remaining notes are on the crystal's structure and ground state.", "Ho is calculated as trivalent, with its 4f electrons held in the core, so their moment and levels are left out. Its PAW file is pslibrary's, regenerated with an added f projector that was set by agreement with VASP.", "The ground state's values with spin–orbit coupling are our DFT code's without it, plus the changes that VASP finds in r²SCAN, since our DFT code can't add it with our PAW files that hold 4f electrons in the core."], "structure": {"cell": {"a": 3.671}, "sites": [["Ho", "1a", 0, 0, 0], ["Hg", "1b", 0.5, 0.5, 0.5]], "relaxed_in": "r²SCAN", "starting_structure": "a measured one from the Crystallography Open Database"}, "values": {"plasma_frequency_eV": 4.93, "rms_fermi_velocity_1e5_m_per_s": 5.97, "resistivity_times_mean_free_path_1e-16_ohm_m2": 12.6}, "ground_state": {"method": "r²SCAN", "program": "our DFT code", "energy_above_hull_meV_per_atom": 0, "magnetic_order_without_4f_moments": "none"}, "run_times": {"this_property": ["Our DFT code, r²SCAN single point with band energies, 3 runs (2 atoms, 864 k-points): from 5 s (bands at 70 k-points) to 7 s (bands at 320 k-points) on 4 vCPUs (AMD EPYC), summing to 19 s.", "BoltzTraP2, band interpolation and Boltzmann transport, 2 runs (2 atoms, 3 bands): 6 s (70 irreducible k-points) and 6 s (168 irreducible k-points) on 4 vCPUs (AMD EPYC).", "Together these used 2.1 vCPU-minutes."]}}